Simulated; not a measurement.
{"formula": "InNbO4", "space_group": "C2/m", "property": "Seebeck coefficient against doping and temperature", "of": {"carriers": "electrons"}, "method": {"name": "Boltzmann equation at a constant relaxation time, on HSE06's bands with spin–orbit coupling, as our own script fitted them to its levels and r²SCAN's", "program": "The DFT code and BoltzTraP2 26.3.1", "known_error": "In our only tests with gaps over 1 eV in r²SCAN, on three oxides and TiCoSb, whose gaps reach 2.2 eV, it fell short of all 14 measured coefficients, typically by a third."}, "notes": ["BoltzTraP2 interpolated the bands from 331 k-points that symmetry leaves distinct, and misses further points near the edges by about 1 meV.", "Each mass is that of one parabolic band with as many electrons and the same conductivity or Seebeck coefficient.", "While one sign of carrier conducts, the coefficient depends on how the relaxation time changes with energy, and not on its length. The second set of values has scattering in proportion to the density of states, which in doped crystals missed measurements by more, nearly always falling short, and sometimes had the wrong sign.", "Doping only moves the Fermi level in the static crystal's bands, which is crude at 10²¹ per cm³. Phonon drag and polarons are left out, and whether the crystal can be so doped or so heated isn't calculated.", "The remaining notes are on the crystal's structure and ground state.", "In a wide-gap oxide of Ti, V, Nb, Ta, Mo or W, the gap in r²SCAN is typically 0 to 15% below the measured edge of absorption, by our tests."], "caution": "Some of these results are doubtful; see the notes after them.", "structure": {"cell": {"a": 13.252, "b": 3.89, "c": 6.967, "beta": 107.35}, "sites": [["In", "4i", 0.1942, 0, 0.2986], ["Nb", "4i", 0.0985, 0, 0.7177], ["O", "4i", 0.0502, 0, 0.3695], ["O", "4i", 0.1312, 0, 0.9877], ["O", "4i", 0.2468, 0, 0.6472], ["O", "4i", 0.3731, 0, 0.3051]], "relaxed_in": "r²SCAN", "starting_structure": "a calculated one from the Open Quantum Materials Database"}, "values": {"net_doping_per_cm3": [1e+18, 1e+19, 1e+20, 1e+21], "seebeck_coefficient_microvolt_per_K": {"300 K": [-710, -512, -315, -127], "600 K": [-773, -574, -376, -178], "900 K": [-801, -602, -404, -204]}, "seebeck_coefficient_with_scattering_by_density_of_states_microvolt_per_K": {"300 K": [-683, -485, -290, -106], "600 K": [-746, -548, -350, -152], "900 K": [-778, -580, -382, -184]}, "seebeck_coefficient_by_axis_microvolt_per_K": {"best conducting": {"300 K": [-715, -517, -319, -128], "600 K": [-773, -575, -376, -177], "900 K": [-800, -601, -403, -203]}, "second": {"300 K": [-660, -462, -264, -88], "600 K": [-748, -550, -354, -184], "900 K": [-808, -610, -413, -224]}, "third": {"300 K": [-746, -548, -354, -192], "600 K": [-810, -611, -411, -187], "900 K": [-810, -612, -412, -206]}}, "conductivity_over_relaxation_time_1e18_per_ohm_m_s": {"300 K": [0.012, 0.12, 1.2, 12], "600 K": [0.011, 0.11, 1.1, 11], "900 K": [0.01, 0.1, 1.0, 9.6]}, "conductivity_over_relaxation_time_by_axis_1e18_per_ohm_m_s": {"best conducting": {"300 K": [0.031, 0.31, 3.1, 33], "600 K": [0.031, 0.31, 3.1, 30], "900 K": [0.027, 0.27, 2.7, 26]}, "second": {"300 K": [0.0034, 0.034, 0.32, 2.2], "600 K": [0.0023, 0.023, 0.23, 2.1], "900 K": [0.002, 0.02, 0.2, 1.9]}, "third": {"300 K": [0.00078, 0.0079, 0.079, 0.95], "600 K": [0.0011, 0.011, 0.11, 1.2], "900 K": [0.0011, 0.011, 0.11, 1.0]}}, "fermi_level_above_the_conduction_band_bottom_eV": {"300 K": [-0.15, -0.09, -0.03, 0.06], "600 K": [-0.35, -0.23, -0.11, 0.03], "900 K": [-0.57, -0.39, -0.21, -0.01]}, "conductivity_mass_in_electron_masses": {"300 K": [2.4, 2.4, 2.4, 2.4], "600 K": [2.5, 2.5, 2.5, 2.5], "900 K": [2.8, 2.8, 2.8, 2.9]}, "seebeck_mass_in_electron_masses": {"300 K": [5.4, 5.4, 5.3, 4.9], "600 K": [4.3, 4.3, 4.3, 3.9], "900 K": [3.6, 3.6, 3.6, 3.3]}, "highest_power_factor_over_relaxation_time_1e10_W_per_m_K2_s": {"300 K": 20, "600 K": 35, "900 K": 40}, "doping_at_that_power_factor_per_cm3": {"300 K": 7e+20, "600 K": 1e+21, "900 K": 1e+21}, "seebeck_coefficient_at_that_power_factor_microvolt_per_K": {"300 K": -150, "600 K": -178, "900 K": -204}, "gap_of_these_bands_eV": 5.05}, "ground_state": {"method": "r²SCAN", "program": "dft", "energy_above_hull_meV_per_atom": 45, "magnetic_order": "none"}, "notes_on_the_results": {"notes": ["The bands are r²SCAN's, corrected by a fit to HSE06's own levels at 42 k-points. Near the edges the fit misses a point that is left out of it by about 3 meV, on average.", "The bands have a gap of 5.05 eV, against a gap of 3.99 eV in r²SCAN with spin–orbit coupling.", "Within 0.3 eV of their bottom, the conduction bands have minima at the zone-boundary point k = (1, 0, 0) (one valley), at a point near k = (0.01, 0.26, 0) (2 valleys, 0.09 eV higher), at a point near k = (1, 0.27, −0.5) (2 valleys, 0.10 eV higher) and at Γ (one valley, 0.27 eV higher). Here k is in the reciprocal axes of the conventional cell. Valleys with a barrier of under 15 meV between them count as one.", "The values without an axis are for grains of all orientations side by side. In so low a symmetry the axes are the conductivity's principal ones, which are found anew at each doping and temperature. It can conduct under 5% as well along the third as it does at best, so the coefficient there is of little use.", "The highest power factor is sought among the dopings of 10¹⁷ to 10²¹ per cm³ that give the coefficient the carriers' own sign, and leave the Fermi level within 0.5 eV of the gap. At 600 and 900 K it is still rising at one of those limits.", "The remaining notes are on the crystal's structure and ground state.", "The crystal lies 45 meV per atom above another structure of this formula, a measured one (COD 1524100) in space group P2/c."]}, "run_times": {"this_property": ["r²SCAN+SOC single point with band energies, 6 runs (12 atoms, 72 k-points): from 6 s (bands at 3 k-points) to 25 s (bands at 102 k-points) on 16 vCPUs (AMD EPYC), summing to 1.7 min.", "Gaussian-process model of a hybrid's correction to the bands, 3 runs: 1 to 2 s each on 4 vCPUs (AMD EPYC), summing to 5 s.", "HSE06+SOC single point with band energies, 2 runs (12 atoms, 30 k-points, light settings): 71 s (bands at 18 k-points) and 72 s (bands at 12 k-points) on 16 vCPUs (AMD EPYC).", "BoltzTraP2, band interpolation and Boltzmann transport (12 atoms, 13 bands, 331 irreducible k-points): 5 s on 4 vCPUs (AMD EPYC).", "BoltzTraP2, band interpolation and search for valleys (12 atoms, 13 bands, 331 irreducible k-points): 2 s on 4 vCPUs (AMD EPYC).", "Together these used 66 vCPU-minutes."]}}